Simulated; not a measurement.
{"formula": "MnRh2Pt", "space_group": "P4/mmm", "property": "magnetocrystalline anisotropy and orbital moments", "method": {"name": "r²SCAN with spin–orbit coupling, in the projected form, by second variation, summed by tetrahedra", "program": "dft", "known_error": "On 20 ferromagnetic metals in our tests, given their measured structures and orders, it had the measured easy direction for 16 and the anisotropy constant within a factor of two for 10, but another order can reverse its sign. r²SCAN has no unique form for spins that can tilt. On 60 random magnets with small cells, in the DFT code but with smearing, older PAW data and coarser k-meshes, the spin–orbit part in its multicollinear form, which we trust less, differed from the projected form's by a median of 21%, and had the other sign for 6. In the projected form, second variation came within 10% of self-consistent runs for 56 of the 58 of those that had both."}, "notes": ["In the calculated order, spins are parallel out to 3.82 Å, and opposed in half of the Mn–Mn pairs at 3.84 Å and in 2/3 at 5.43 Å. The real crystal's pattern can be another.", "With so heavy an element, second variation can be a third off a self-consistent result.", "The anisotropy is for 0 K, and includes the dipolar energy. We haven't tested the orbital moments against measurements.", "The remaining notes are on the crystal's structure and ground state.", "r²SCAN can give a metal moments that are too large, or that the real one lacks, and can choose the wrong order."], "structure": {"cell": {"a": 3.845, "c": 3.825}, "sites": [["Mn", "1a", 0, 0, 0], ["Rh", "2e", 0, 0.5, 0.5], ["Pt", "1c", 0.5, 0.5, 0]], "relaxed_in": "r²SCAN", "starting_structure": "a calculated one from the Open Quantum Materials Database"}, "values": {"anisotropy_constant_MJ_per_m3": 0.76, "anisotropy_energy_meV_per_magnetic_atom": 0.27, "easy_axis": "a", "hard_axis": "b", "direction_is_clear_of_the_k_point_error": true, "orbital_moments_μB": {"spins along a": {"Mn": 0.027, "Rh": -0.013}, "spins along c": {"Mn": 0.028, "Rh": -0.011}}}, "ground_state": {"method": "r²SCAN", "program": "dft", "energy_above_hull_meV_per_atom": 34, "magnetic_order": "antiferromagnetic"}, "notes_on_the_results": {"notes": ["Spin–orbit coupling is added to the collinear state by second variation. In r²SCAN the spin moments within atomic spheres are Mn ±3.89; Rh ±0.19 and 0.00 μB.", "The easiest direction is a. Spins along c cost 0.269 meV per magnetic atom more, and along b, the hardest, 1.085. The barrier between the first two is K = 0.76 MJ/m³, to within about 0.08 from the k-points and how they are summed. The order has less symmetry than the crystal, and this is for the domain whose spins are reversed by the shortest step along b and kept by that along a.", "In meV per magnetic atom, the energy along c less that along a is made of +0.247 from spin–orbit coupling in second variation with smearing, +0.023 from removing the smearing and −0.001 from the dipolar fields between the atoms (without a sample's shape). Half the change in each element's spin–orbit energy is Mn −0.116, Rh −0.057, Pt +0.415. That splits what two elements cause together equally between them, and would add up to the first part if second order were exact.", "Orbital moments are means over a site's atoms, projected on orthogonalised (Löwdin) atomic orbitals, in second variation, and positive where parallel to the atom's spin.", "The dipolar part is summed over the spin density of the run without spin–orbit coupling. It leaves out each atom's field on itself, taking an atom to be all the points that lie nearest to it.", "In its projected form, r²SCAN sees the spin density only along the direction that is being tested, so a tilt of the spins away from that direction has no exchange field.", "The finest k-mesh has 13,230 points. The directions' energies are summed on it by tetrahedra, which have no smearing but converge more slowly with the k-mesh. The density, the spin and orbital moments and the elements' shares have a Gaussian smearing of 0.1 eV. The PAW data and the cutoff, of 627 eV, are the defaults of the DFT code."]}, "run_times": {"this_property": ["r²SCAN single point (8 atoms, 490 k-points, spin-polarised): 17 s on 8 vCPUs (Intel Xeon).", "NumPy and SciPy, dipolar sum over the spin density: 2 s on 8 vCPUs (Intel Xeon).", "r²SCAN single point with force-theorem magnetic anisotropy, continued from the converged state, 2 runs (8 atoms, 490 k-points, spin-polarised): 3.3 min (3,920-point k-mesh for the non-self-consistent bands) and 8.0 min (13,230-point k-mesh for the non-self-consistent bands) on 8 vCPUs (Intel Xeon).", "Together these used 93 vCPU-minutes."]}}